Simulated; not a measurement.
{"formula": "GaSnBrCl2", "space_group": "P2_1/m", "property": "spin–orbit splittings at the band edges", "method": {"name": "r²SCAN with spin–orbit coupling", "program": "dft", "known_error": "In our tests on 11 semiconductors with no atom heavier than tellurium, r²SCAN's split-off energies were typically 5% under the measured ones (in Carrier and Wei, arXiv:cond-mat/0403409), while its gaps are usually too narrow, and its spin splittings have had only one test against measurement (Sakano et al., arXiv:1205.3005)."}, "notes": ["The bands, and so the gap, were made self-consistent with spin–orbit coupling, with no atom moved.", "The crystal has an inversion, which with time reversal keeps every level twofold, so no band's spins are split.", "Coordinates of k are in the reciprocal axes of the conventional cell.", "The remaining notes are on the crystal's structure and ground state.", "The gap of a halide in r²SCAN+rVV10 is typically 25 to 35% too narrow, by our tests."], "values": {"r²SCAN_gap_without_the_coupling_eV": 3.06, "r²SCAN_gap_with_the_coupling_eV": 3.0, "valence_top_at": "zone-boundary point k = (0.5, 0, 0)", "conduction_bottom_at": "zone-boundary point k = (0, 0, 0.5)", "valence_spin_splitting_meV": 0, "valence_spin_splitting_coefficient_α_eV_Å": 0, "conduction_spin_splitting_meV": 0, "conduction_spin_splitting_coefficient_α_eV_Å": 0}, "structure": {"cell": {"a": 8.065, "b": 4.109, "c": 10.173, "beta": 105.63}, "sites": [["Ga", "2e", 0.2254, 0.25, 0.5051], ["Sn", "2e", 0.745, 0.25, 0.0331], ["Br", "2e", 0.1827, 0.25, 0.1433], ["Cl", "2e", 0.4391, 0.25, 0.8526], ["Cl", "2e", 0.8936, 0.25, 0.3683]], "relaxed_in": "r²SCAN+rVV10", "starting_structure": "a calculated one from the Alexandria database"}, "ground_state": {"method": "r²SCAN+rVV10", "program": "dft", "energy_above_hull_meV_per_atom": 136, "magnetic_order": "none"}, "notes_on_the_results": {"notes": ["Without the coupling, neither edge is a threefold level that lies clear of the other bands, so no split-off energy is given."]}, "run_times": {"this_property": ["r²SCAN single point, 2 runs (10 atoms): 4 s (30 k-points) and 10 s (120 k-points) on 4 vCPUs (AMD EPYC).", "r²SCAN single point with band energies (10 atoms, 30 k-points, bands at 89 k-points): 11 s on 16 vCPUs (Intel Xeon).", "r²SCAN single point with band energies (10 atoms, 30 k-points, bands at 40 k-points): 10 s on 4 vCPUs (Intel Xeon).", "r²SCAN+SOC single point with band energies (10 atoms, 30 k-points, with a search for the band edges over many further k-points): 8 s on 16 vCPUs (Intel Xeon).", "Together these used 6.7 vCPU-minutes."]}}